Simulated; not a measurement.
{"formula": "Sr2InNbO6", "space_group": "C2/m", "property": "orbital make-up of the electronic states", "method": {"name": "r²SCAN, with Löwdin's projections of the states", "program": "our DFT code", "known_error": "In our tests on 61 crystals, our DFT code and VASP agreed within 0.05 eV on a centre and 1 point on a share nine times in ten, but another choice of orbitals often changes a share by 10 to 60% of itself, and typically moves a centre by 0.1 eV, or by 0.3 for an early metal's d and 0.7 for a metal's p."}, "notes": ["Our DFT code projects the states on free atoms' orbitals, made orthogonal by Löwdin's method, and our own script averages over energy, so counts and shares are approximate.", "A shell's centre is the mean energy of the middle 80% of its filled states, over all its element's atoms, and its marks are the means around their 10% and 90% points. Its count includes its share of the bonds, so a formally empty shell has one too.", "What a shell has below the lowest energy that is counted, as in the 2s bands of N, O and F, is left out, so its count can be short.", "Energies are from the valence-band top, and states are counted down to −12 eV, or −17 for In 5s. A shell may have gaps between its marks, so its centre is a mean and needn't be a level. Weight in a distant band can pull a mark far out, and the centre too.", "The shares of the highest filled and the lowest empty state are means over any states that are degenerate with them. Those within 0.3 eV can differ, since a flatter band nearby can outweigh that state.", "The rest of the states lies in shells that aren't named, such as most elements' outer s, or in no orbital, as between the atoms. Most metals' empty p shells aren't projected on, so their neighbours' counts and shares take in part of that weight.", "The empty d shell of Sr is projected on for the shares, and not for the counts.", "The d shell of Sr is wide enough to take in part of the neighbours' states, so its weight in the filled states can be too high.", "These states are calculated without spin–orbit coupling, which would split In 5p.", "The remaining notes are on the crystal's structure and ground state.", "In a wide-gap oxide of Ti, V, Nb, Ta, Mo or W, the gap in r²SCAN is typically 0 to 15% below the measured edge of absorption, by our tests."], "structure": {"cell": {"a": 9.924, "b": 5.746, "c": 5.786, "beta": 125.39}, "sites": [["Sr", "4i", 0.2496, 0, 0.7409], ["In", "2a", 0, 0, 0], ["Nb", "2d", 0, 0.5, 0.5], ["O", "4i", 0.261, 0, 0.1843], ["O", "8j", 0.0418, 0.2584, 0.303]], "relaxed_in": "r²SCAN", "starting_structure": "a calculated one from the Alexandria database"}, "values": {"filled_shells": {"In 5s": {"electrons_per_atom": 0.5, "centre_eV": -5.09, "lower_mark_eV": -5.6, "upper_mark_eV": -3.2}, "In 5p": {"electrons_per_atom": 0.7, "centre_eV": -3.12, "lower_mark_eV": -4.1, "upper_mark_eV": -1.2}, "Nb 4d": {"electrons_per_atom": 2.6, "centre_eV": -3.23, "lower_mark_eV": -4.4, "upper_mark_eV": -2.2}, "O 2p": {"electrons_per_atom": 5.1, "centre_eV": -1.66, "lower_mark_eV": -3.9, "upper_mark_eV": -0.3}}, "shares_within_0.3_eV_of_the_valence_band_top_percent": {"O 2p": 95, "Sr 4d": 2, "the rest": 3}, "shares_within_0.3_eV_of_the_conduction_band_bottom_percent": {"Nb 4d": 67, "O 2p": 18, "Sr 4d": 6, "In 5s": 2, "In 5p": 2, "the rest": 6}, "shares_of_the_highest_filled_state_percent": {"O 2p": 96, "Sr 4d": 3, "the rest": 1}, "shares_of_the_lowest_empty_state_percent": {"Nb 4d": 57, "In 5s": 22, "O 2p": 11, "Sr 4d": 1, "the rest": 9}}, "ground_state": {"method": "r²SCAN", "program": "our DFT code", "energy_above_hull_meV_per_atom": 0, "magnetic_order": "none"}, "run_times": {"this_property": ["Our DFT code, r²SCAN single point with density of states, 2 runs (10 atoms, 6×6×6 k-mesh, 14×14×14 k-mesh for the density of states): 32 to 39 s each on 16 vCPUs (AMD EPYC).", "Of these, the runs added for the analysis of the shells (methods run: r²SCAN) used 8.5 vCPU-minutes.", "Of these, the runs added for the analysis of the band edges (methods run: r²SCAN) used 10 vCPU-minutes.", "A calculation may also rest on runs that weren't added for it."]}}